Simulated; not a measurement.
{"formula": "Cu2CoCl5", "space_group": "Cm", "property": "orbital make-up of the electronic states", "method": {"name": "r²SCAN+U+rVV10 (U = 2.3 eV on Co), with Löwdin's projections of the states", "program": "our DFT code", "known_error": "In our tests on eleven compounds of Cr to Ni, VASP's U, which acts on other orbitals than our DFT code's, gave the d states 1 to 9 points more of the valence edge, in one made the lowest empty state another band's, and moved the d states' centre up by up to 0.4 eV and the anion's p down by up to 0.6 in the five where those were compared, while another choice of orbitals often changes a share by 10 to 60% of itself."}, "notes": ["Our DFT code projects the states on free atoms' orbitals, made orthogonal by Löwdin's method, and our own script averages over energy, so counts and shares are approximate.", "A shell's centre is the mean energy of the middle 80% of its filled states, over all its element's atoms, and its marks are the means around their 10% and 90% points. Its count includes its share of the bonds, so a formally empty shell has one too.", "Energies are from the Fermi level, and states are counted down to −12 eV, or −17 for Cl 3p. A shell may have gaps between its marks, so its centre is a mean and needn't be a level. Weight in a distant band can pull a mark far out, and the centre too.", "The U lowers the filled states of the shell that it acts on and raises the empty ones, so these figures depend on its size.", "Densities of states are of both spins, and are converged to about 5%, except beside narrow peaks and in dips. Those at the Fermi level are averaged over about 0.1 eV, so beside a steep edge they take in its tail.", "The rest of the states lies in shells that aren't named, such as most elements' outer s, or in no orbital, as between the atoms. Most metals' empty p shells aren't projected on, so their neighbours' counts and shares take in part of that weight.", "The remaining notes are on the crystal's structure and ground state.", "r²SCAN binds monovalent Cu in halides too weakly against divalent Cu and the metal, by 0.3 to 0.5 eV for each Cu atom in our tests against measurement. So it makes the real CuCl, CuBr and CuI unstable, and halides with less Cu too stable.", "r²SCAN+U+rVV10 can choose the wrong magnetic order, or give one to a crystal that really has none."], "caution": "The crystal's structure or ground state is in some doubt; see the notes after the results.", "values": {"filled_shells": {"Cu 3d": {"electrons_per_atom": 9.6, "centre_eV": -1.77, "lower_mark_eV": -3.8, "upper_mark_eV": -0.8}, "Co 3d": {"electrons_per_atom": 7.2, "centre_eV": -4.12, "lower_mark_eV": -6.1, "upper_mark_eV": -1.7}, "Cl 3p": {"electrons_per_atom": 5.6, "centre_eV": -3.61, "lower_mark_eV": -5.7, "upper_mark_eV": -1.3}}, "states_at_the_fermi_level_per_eV_per_atom": 0.032, "mean_states_per_eV_per_atom_in_ranges_from_the_fermi_level": {"−1.5 to 0 eV": 1.0, "−0.3 to 0 eV": 0.16, "0 to 0.3 eV": 0.14, "0 to 1.5 eV": 0.083}, "shares_at_the_fermi_level_percent": {"Cu 3d": 65, "Cl 3p": 30, "Co 3d": 1, "the rest": 4}, "states_at_the_fermi_level_per_eV_per_atom_of_its_element": {"Cu 3d": 0.083, "Co 3d": 0.002, "Cl 3p": 0.015}}, "structure": {"cell": {"a": 9.731, "b": 7.701, "c": 5.673, "beta": 125.51}, "sites": [["Cu", "4b", 0, 0.227, 0], ["Co", "2a", 0.1977, 0, 0.5832], ["Cl", "2a", 0.1832, 0, 0.9763], ["Cl", "2a", 0.5164, 0, 0.8671], ["Cl", "2a", 0.9172, 0, 0.1637], ["Cl", "4b", 0.2321, 0.2879, 0.5136]], "relaxed_in": "r²SCAN+U+rVV10 (U = 2.3 eV on Co)", "starting_structure": "a calculated one from the Alexandria database"}, "ground_state": {"method": "r²SCAN+U+rVV10", "program": "our DFT code", "energy_above_hull_meV_per_atom": 97, "magnetic_order": "antiferromagnetic", "kind_of_order_is_decided_in_this_method": false}, "notes_on_the_results": {"notes": ["Within 1.5 eV of the Fermi level the density of states, per eV and atom and averaged over about 0.1 eV, is highest (2.24) at −1.45 eV. It stays above half of that from −2.08 to −0.93 eV, which reaches beyond those 1.5 eV. Within 1.5 eV of the Fermi level it is lowest (0.000) at +1.35 eV.", "The remaining notes are on the crystal's structure and ground state.", "The crystal's relaxation moved far from the starting structure.", "The crystal's strongest bonds, judged by their lengths, formed layers before its relaxation, and now form a three-dimensional network.", "The magnetic order is undecided, since the lowest states are too close to rank with confidence.", "The electrons with a U may settle in several states, and this is the lowest that a search found in this cell.", "The crystal comes out as a metal with its U, which suits insulators: a U favours moments, and an order of charges or orbitals that would open a gap can be missed."]}, "run_times": {"this_property": ["Our DFT code, r²SCAN+U+rVV10 single point with density of states (16 atoms, 144 k-points, 847-point k-mesh for the density of states, spin-polarised): 7.6 min on 16 vCPUs (Intel Xeon)."]}}